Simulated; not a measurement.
{"formula": "BHSe", "space_group": "C2/m", "property": "Bader charges", "method": {"name": "r²SCAN+rVV10, with Bader's analysis of the density", "program": "our DFT code", "known_error": "In our tests on over 100 crystals, our DFT code's and VASP's mean charges of an element differed by 0.01 e in the median, and by about 0.3 e at most, in perchlorates, where our DFT code's match a calculation with all the electrons."}, "notes": ["A Bader charge is not an oxidation state: in a salt it's usually smaller, and in an alloy it also counts how the atoms share the space.", "Our own script averages the atoms' charges, and gives any maximum of the density on a bond between two like atoms of a non-metal or metalloid to those atoms.", "The remaining notes are on the crystal's structure and ground state.", "The gap in r²SCAN+rVV10 is typically 20 to 30% too narrow, by our tests."], "structure": {"cell": {"a": 11.121, "b": 3.261, "c": 4.867, "beta": 90.52}, "sites": [["B", "4i", 0.1549, 0, 0.435], ["H", "4i", 0.0764, 0, 0.2671], ["Se", "4i", 0.336, 0, 0.3006]], "relaxed_in": "r²SCAN+rVV10", "starting_structure": "a calculated one from the Alexandria database"}, "values": {"mean_charges_e": {"B": 1.27, "H": -0.64, "Se": -0.63}, "mean_basin_volumes_Å3": {"B": 5.4, "H": 10.6, "Se": 28.1}}, "ground_state": {"method": "r²SCAN+rVV10", "program": "our DFT code", "energy_above_hull_meV_per_atom": 67, "magnetic_order": "none"}, "run_times": {"this_property": ["Our DFT code, r²SCAN+rVV10 single point with Bader charges (6 atoms, 480 k-points): 17 s on 4 vCPUs (Intel Xeon)."]}}